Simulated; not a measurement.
{"material": "amorphous Ga₀.₇Y₀.₃O₁.₅ on GaN", "family": "amorphous insulators on GaN and silicon carbide", "design": {"channel": "GaN", "host": "Ga", "guest": "Y", "share": 0.3, "nitrogen": 0}, "what": "one periodic stack of amorphous Ga₀.₇Y₀.₃O₁.₅ and GaN(0001), with two interfaces", "formula": "Ga155Y15H18N120O84", "method": "Quenched from the melt with the learned potential PET-MAD, and partly relaxed in r²SCAN with the channel's inner planes held. The barriers use this stack's line-up, HSE06 edges for the channel, and dielectric-dependent PBE0 edges for the vibrating glass. The channel is two mirrored halves, whose backs are capped with hydrogen and face each other across a gap.", "check_against_measurements": {"summary": "Barriers for holes were compared with 18 photoemission values from three groups, mostly of simple oxides on GaN. A change of insulator within one group's values was 0.63 eV off, against 1.03 eV for predicting no change, but among the metal oxides alone it was hardly better than predicting no change. Barriers for electrons failed the same check (1.6 eV off, no better than no change), and oxynitrides, the interface's own dipole and the other properties are unchecked.", "properties": {"barrier for holes": {"bar": "missed, with an error in a change of 0.63 eV, where 0.5 was allowed and predicting no change gives 1.03", "least_change_taken_as_resolved": "0.65 eV"}}, "failed": {"barrier for electrons": "an error in a change of 1.63 eV, against a bar of 0.50 and 1.60 for predicting no change"}}, "known_limit": "Against 12 measured cases on GaN and SiC, ten of this method's conduction edges were within about 0.8 eV, as often high as low. MgO's was about 3 eV too low, and that of an oxide of Al and Ti 1.5 eV too high. So a change in the barrier for electrons between insulators was no better than predicting none.", "caveats": ["By our own rule, a cell is partly crystallised if its cations' strongest Bragg peak is over half a perfect crystal's. Glassy ones have 0.15 to 0.4 of it, and some lie between.", "The hybrid's gaps of these glasses can miss those of real films by about 2 eV either way. Silica's is 9.9 eV against a measured 8.9 (Afanas'ev and Stesmans, 2000), and MgO's barriers on GaN are 2.3 eV for holes and 0.1 for electrons, against a measured 1.2 and 2.8 (Supardan and colleagues, 2019)."], "against_photoemission": "This very pair wasn't compared. In the check's Ga₂O₃ on GaN, the insulator's conduction edge over the channel's valence edge is 0.38 eV below one group's measured value, and the barrier for holes is within 0.1 eV of one group's measured value. This design may miss by another amount.", "quench_ps": 13.8, "partly_crystallised": false, "strongest_bragg_peak_of_the_cations": 0.286, "barriers_ev": {"electrons": 0.945, "holes": 1.111}, "r2scan_gap_at_one_k_point_ev": 1.861, "largest_force_left_ev_angstrom": 0.251, "structure_from_learned_potential": {"lattice_angstrom": [[9.567, 5.524, 0.0], [-9.567, 5.524, 0.0], [0.0, 0.0, 46.657]], "sites_fractional": [["Ga", 0.9962, 0.4948, 0.6016], ["Ga", 0.1627, 0.8268, 0.6016], ["Ga", 0.9973, 0.9935, 0.6027], ["Ga", 0.1649, 0.3324, 0.603], ["Ga", 0.329, 0.6625, 0.6008], ["Ga", 0.3317, 0.1613, 0.6009], ["Ga", 0.4991, 0.4927, 0.6019], ["Ga", 0.6645, 0.8299, 0.602], ["Ga", 0.4971, 0.9947, 0.5997], ["Ga", 0.6641, 0.3277, 0.6006], ["Ga", 0.8322, 0.6621, 0.6033], ["Ga", 0.8321, 0.1645, 0.6013], ["N", 0.1609, 0.6609, 0.5874], ["N", 0.3283, 0.9927, 0.5874], ["N", 0.1638, 0.1629, 0.589], ["N", 0.3344, 0.4974, 0.5883], ["N", 0.4986, 0.8284, 0.5871], ["N", 0.498, 0.3271, 0.587], ["N", 0.6668, 0.6634, 0.5888], ["N", 0.8321, 0.9971, 0.5884], ["N", 0.665, 0.1624, 0.5871], ["N", 0.8302, 0.4965, 0.5881], ["N", 0.9969, 0.8275, 0.5881], ["N", 0.9973, 0.3304, 0.5875], ["Ga", 0.1658, 0.666, 0.5458], ["Ga", 0.3324, 0.9989, 0.5456], ["Ga", 0.166, 0.1663, 0.5466], ["Ga", 0.3335, 0.4995, 0.5463], ["Ga", 0.5002, 0.8325, 0.5456], ["Ga", 0.4998, 0.3327, 0.5456], ["Ga", 0.6671, 0.6663, 0.5465], ["Ga", 0.8333, 0.9996, 0.5463], ["Ga", 0.6669, 0.1664, 0.5455], ["Ga", 0.8332, 0.5001, 0.5461], ["Ga", 0.9994, 0.8325, 0.5462], ["Ga", 0.9999, 0.3331, 0.546], ["N", 0.0, 0.5, 0.532], ["N", 0.1667, 0.8333, 0.532], ["N", 0.0, 0.0, 0.532], ["N", 0.1667, 0.3333, 0.532], ["N", 0.3333, 0.6667, 0.532], ["N", 0.3333, 0.1667, 0.532], ["N", 0.5, 0.5, 0.532], ["N", 0.6667, 0.8333, 0.532], ["N", 0.5, 0.0, 0.532], ["N", 0.6667, 0.3333, 0.532], ["N", 0.8333, 0.6667, 0.532], ["N", 0.8333, 0.1667, 0.532], ["Ga", 0.0, 0.5, 0.49], ["Ga", 0.1667, 0.8333, 0.49], ["Ga", 0.0, 0.0, 0.49], ["Ga", 0.1667, 0.3333, 0.49], ["Ga", 0.3333, 0.6667, 0.49], ["Ga", 0.3333, 0.1667, 0.49], ["Ga", 0.5, 0.5, 0.49], ["Ga", 0.6667, 0.8333, 0.49], ["Ga", 0.5, 0.0, 0.49], ["Ga", 0.6667, 0.3333, 0.49], ["Ga", 0.8333, 0.6667, 0.49], ["Ga", 0.8333, 0.1667, 0.49], ["N", 0.1667, 0.6667, 0.4763], ["N", 0.3333, 1.0, 0.4763], ["N", 0.1667, 0.1667, 0.4763], ["N", 0.3333, 0.5, 0.4763], ["N", 0.5, 0.8333, 0.4763], ["N", 0.5, 0.3333, 0.4763], ["N", 0.6667, 0.6667, 0.4763], ["N", 0.8333, 1.0, 0.4763], ["N", 0.6667, 0.1667, 0.4763], ["N", 0.8333, 0.5, 0.4763], ["N", 0.0, 0.8333, 0.4763], ["N", 1.0, 0.3333, 0.4763], ["Ga", 0.1667, 0.6667, 0.4344], ["Ga", 0.3333, 1.0, 0.4344], ["Ga", 0.1667, 0.1667, 0.4344], ["Ga", 0.3333, 0.5, 0.4344], ["Ga", 0.5, 0.8333, 0.4344], ["Ga", 0.5, 0.3333, 0.4344], ["Ga", 0.6667, 0.6667, 0.4344], ["Ga", 0.8333, 1.0, 0.4344], ["Ga", 0.6667, 0.1667, 0.4344], ["Ga", 0.8333, 0.5, 0.4344], ["Ga", 0.0, 0.8333, 0.4344], ["Ga", 1.0, 0.3333, 0.4344], ["N", 0.0, 0.5, 0.4206], ["N", 0.1667, 0.8333, 0.4206], ["N", 0.0, 0.0, 0.4206], ["N", 0.1667, 0.3333, 0.4206], ["N", 0.3333, 0.6667, 0.4206], ["N", 0.3333, 0.1667, 0.4206], ["N", 0.5, 0.5, 0.4206], ["N", 0.6667, 0.8333, 0.4206], ["N", 0.5, 0.0, 0.4206], ["N", 0.6667, 0.3333, 0.4206], ["N", 0.8333, 0.6667, 0.4206], ["N", 0.8333, 0.1667, 0.4206], ["Ga", 0.0, 0.5, 0.3787], ["Ga", 0.1667, 0.8333, 0.3787], ["Ga", 0.0, 0.0, 0.3787], ["Ga", 0.1667, 0.3333, 0.3787], ["Ga", 0.3333, 0.6667, 0.3787], ["Ga", 0.3333, 0.1667, 0.3787], ["Ga", 0.5, 0.5, 0.3787], ["Ga", 0.6667, 0.8333, 0.3787], ["Ga", 0.5, 0.0, 0.3787], ["Ga", 0.6667, 0.3333, 0.3787], ["Ga", 0.8333, 0.6667, 0.3787], ["Ga", 0.8333, 0.1667, 0.3787], ["N", 0.1667, 0.6667, 0.365], ["N", 0.3333, 1.0, 0.365], ["N", 0.1667, 0.1667, 0.365], ["N", 0.3333, 0.5, 0.365], ["N", 0.5, 0.8333, 0.365], ["N", 0.5, 0.3333, 0.365], ["N", 0.6667, 0.6667, 0.365], ["N", 0.8333, 1.0, 0.365], ["N", 0.6667, 0.1667, 0.365], ["N", 0.8333, 0.5, 0.365], ["N", 0.0, 0.8333, 0.365], ["N", 1.0, 0.3333, 0.365], ["H", 0.3333, 1.0, 0.3431], ["H", 0.1667, 0.1667, 0.3431], ["H", 0.3333, 0.5, 0.3431], ["H", 0.5, 0.8333, 0.3431], ["H", 0.6667, 0.6667, 0.3431], ["H", 0.6667, 0.1667, 0.3431], ["H", 0.8333, 0.5, 0.3431], ["H", 0.0, 0.8333, 0.3431], ["H", 1.0, 0.3333, 0.3431], ["Ga", 0.0051, 0.5052, 0.0002], ["Ga", 0.1675, 0.8344, 0.9984], ["Ga", 0.9996, 0.9994, 1.0], ["Ga", 0.1709, 0.3387, 0.0], ["Ga", 0.3372, 0.6714, 0.001], ["Ga", 0.3308, 0.167, 0.0013], ["Ga", 0.499, 0.502, 0.998], ["Ga", 0.6695, 0.839, 0.0011], ["Ga", 0.5016, 0.0056, 0.0045], ["Ga", 0.6674, 0.3376, 0.0005], ["Ga", 0.8315, 0.667, 0.9977], ["Ga", 0.8381, 0.1744, 0.0016], ["N", 0.1698, 0.6709, 0.0138], ["N", 0.33, 0.9996, 0.0146], ["N", 0.1648, 0.168, 0.0134], ["N", 0.3371, 0.5044, 0.0138], ["N", 0.5033, 0.8376, 0.015], ["N", 0.4992, 0.3357, 0.0136], ["N", 0.6666, 0.6692, 0.0126], ["N", 0.8359, 0.0052, 0.0141], ["N", 0.6716, 0.1742, 0.0146], ["N", 0.8357, 0.5032, 0.0127], ["N", 0.999, 0.8319, 0.0127], ["N", 0.0043, 0.3392, 0.0143], ["Ga", 0.1671, 0.6675, 0.0555], ["Ga", 0.3315, 0.9992, 0.0562], ["Ga", 0.1661, 0.1668, 0.0555], ["Ga", 0.3344, 0.5005, 0.0555], ["Ga", 0.5004, 0.833, 0.0564], ["Ga", 0.4999, 0.3341, 0.0555], ["Ga", 0.6668, 0.6665, 0.055], ["Ga", 0.8339, 0.0006, 0.0559], ["Ga", 0.6681, 0.1685, 0.0564], ["Ga", 0.8339, 0.5008, 0.0552], ["Ga", 0.9997, 0.8325, 0.0549], ["Ga", 0.0011, 0.3346, 0.0559], ["N", 0.0, 0.5, 0.0694], ["N", 0.1667, 0.8333, 0.0694], ["N", 0.0, 0.0, 0.0694], ["N", 0.1667, 0.3333, 0.0694], ["N", 0.3333, 0.6667, 0.0694], ["N", 0.3333, 0.1667, 0.0694], ["N", 0.5, 0.5, 0.0694], ["N", 0.6667, 0.8333, 0.0694], ["N", 0.5, 0.0, 0.0694], ["N", 0.6667, 0.3333, 0.0694], ["N", 0.8333, 0.6667, 0.0694], ["N", 0.8333, 0.1667, 0.0694], ["Ga", 0.0, 0.5, 0.1113], ["Ga", 0.1667, 0.8333, 0.1113], ["Ga", 0.0, 0.0, 0.1113], ["Ga", 0.1667, 0.3333, 0.1113], ["Ga", 0.3333, 0.6667, 0.1113], ["Ga", 0.3333, 0.1667, 0.1113], ["Ga", 0.5, 0.5, 0.1113], ["Ga", 0.6667, 0.8333, 0.1113], ["Ga", 0.5, 0.0, 0.1113], ["Ga", 0.6667, 0.3333, 0.1113], ["Ga", 0.8333, 0.6667, 0.1113], ["Ga", 0.8333, 0.1667, 0.1113], ["N", 0.1667, 0.6667, 0.1251], ["N", 0.3333, 1.0, 0.1251], ["N", 0.1667, 0.1667, 0.1251], ["N", 0.3333, 0.5, 0.1251], ["N", 0.5, 0.8333, 0.1251], ["N", 0.5, 0.3333, 0.1251], ["N", 0.6667, 0.6667, 0.1251], ["N", 0.8333, 1.0, 0.1251], ["N", 0.6667, 0.1667, 0.1251], ["N", 0.8333, 0.5, 0.1251], ["N", 0.0, 0.8333, 0.1251], ["N", 1.0, 0.3333, 0.1251], ["Ga", 0.1667, 0.6667, 0.167], ["Ga", 0.3333, 1.0, 0.167], ["Ga", 0.1667, 0.1667, 0.167], ["Ga", 0.3333, 0.5, 0.167], ["Ga", 0.5, 0.8333, 0.167], ["Ga", 0.5, 0.3333, 0.167], ["Ga", 0.6667, 0.6667, 0.167], ["Ga", 0.8333, 1.0, 0.167], ["Ga", 0.6667, 0.1667, 0.167], ["Ga", 0.8333, 0.5, 0.167], ["Ga", 0.0, 0.8333, 0.167], ["Ga", 1.0, 0.3333, 0.167], ["N", 0.0, 0.5, 0.1807], ["N", 0.1667, 0.8333, 0.1807], ["N", 0.0, 0.0, 0.1807], ["N", 0.1667, 0.3333, 0.1807], ["N", 0.3333, 0.6667, 0.1807], ["N", 0.3333, 0.1667, 0.1807], ["N", 0.5, 0.5, 0.1807], ["N", 0.6667, 0.8333, 0.1807], ["N", 0.5, 0.0, 0.1807], ["N", 0.6667, 0.3333, 0.1807], ["N", 0.8333, 0.6667, 0.1807], ["N", 0.8333, 0.1667, 0.1807], ["Ga", 0.0, 0.5, 0.2227], ["Ga", 0.1667, 0.8333, 0.2227], ["Ga", 0.0, 0.0, 0.2227], ["Ga", 0.1667, 0.3333, 0.2227], ["Ga", 0.3333, 0.6667, 0.2227], ["Ga", 0.3333, 0.1667, 0.2227], ["Ga", 0.5, 0.5, 0.2227], ["Ga", 0.6667, 0.8333, 0.2227], ["Ga", 0.5, 0.0, 0.2227], ["Ga", 0.6667, 0.3333, 0.2227], ["Ga", 0.8333, 0.6667, 0.2227], ["Ga", 0.8333, 0.1667, 0.2227], ["N", 0.1667, 0.6667, 0.2364], ["N", 0.3333, 1.0, 0.2364], ["N", 0.1667, 0.1667, 0.2364], ["N", 0.3333, 0.5, 0.2364], ["N", 0.5, 0.8333, 0.2364], ["N", 0.5, 0.3333, 0.2364], ["N", 0.6667, 0.6667, 0.2364], ["N", 0.8333, 1.0, 0.2364], ["N", 0.6667, 0.1667, 0.2364], ["N", 0.8333, 0.5, 0.2364], ["N", 0.0, 0.8333, 0.2364], ["N", 1.0, 0.3333, 0.2364], ["H", 0.3333, 1.0, 0.2582], ["H", 0.1667, 0.1667, 0.2582], ["H", 0.3333, 0.5, 0.2582], ["H", 0.5, 0.8333, 0.2582], ["H", 0.6667, 0.6667, 0.2582], ["H", 0.6667, 0.1667, 0.2582], ["H", 0.8333, 0.5, 0.2582], ["H", 0.0, 0.8333, 0.2582], ["H", 1.0, 0.3333, 0.2582], ["O", 0.8074, 0.6447, 0.9581], ["Ga", 0.6559, 0.1538, 0.6604], ["O", 0.9374, 0.7682, 0.7444], ["O", 0.4986, 0.3451, 0.7493], ["O", 0.8209, 0.4666, 0.7355], ["O", 0.52, 0.9367, 0.9126], ["Y", 0.1629, 0.9486, 0.8341], ["Ga", 0.0228, 0.3467, 0.9442], ["Ga", 0.8258, 0.298, 0.7263], ["O", 0.0301, 0.506, 0.9602], ["Ga", 0.3122, 0.4942, 0.6864], ["Ga", 0.0046, 0.322, 0.7858], ["Y", 0.3386, 0.4944, 0.9242], ["O", 0.6728, 0.3196, 0.6411], ["O", 0.5545, 0.2314, 0.7946], ["Ga", 0.4861, 0.3112, 0.6625], ["Ga", 0.651, 0.4932, 0.9415], ["Y", 0.4413, 0.2896, 0.8749], ["O", 0.6811, 0.1349, 0.7404], ["Y", 0.1012, 0.5862, 0.8746], ["Ga", 0.2909, 0.8235, 0.7642], ["Ga", 0.3186, 0.9957, 0.663], ["Ga", 0.9845, 0.6468, 0.727], ["O", 0.9704, 0.9585, 0.6415], ["O", 0.1167, 0.6739, 0.7545], ["Y", 0.0441, 0.9916, 0.762], ["Ga", 0.2634, 0.1225, 0.9255], ["O", 0.5213, 0.4728, 0.6403], ["O", 0.7654, 0.9139, 0.814], ["O", 0.6308, 0.4568, 0.9035], ["O", 0.2073, 0.3884, 0.7802], ["O", 0.5187, 0.9604, 0.8075], ["O", 0.6279, 0.6105, 0.723], ["O", 0.8232, 0.1866, 0.801], ["Y", 0.9696, 0.8112, 0.9271], ["O", 0.4669, 0.6688, 0.682], ["O", 0.6473, 0.3319, 0.9601], ["Ga", 0.8509, 0.3056, 0.8366], ["O", 0.3284, 0.8443, 0.6836], ["Ga", 0.5046, 0.1615, 0.9468], ["O", 0.0829, 0.375, 0.9072], ["O", 0.8434, 0.8223, 0.6909], ["O", 0.436, 0.1465, 0.9113], ["O", 0.1637, 0.1707, 0.7326], ["Ga", 0.6669, 0.7527, 0.8781], ["Ga", 0.0139, 0.3435, 0.6635], ["O", 0.6123, 0.8761, 0.8655], ["Y", 0.4912, 0.9902, 0.7163], ["Ga", 0.1759, 0.1671, 0.6918], ["O", 0.0329, 0.1521, 0.7936], ["Y", 0.6767, 0.9687, 0.7744], ["O", 0.254, 0.1154, 0.7894], ["Ga", 0.7789, 0.7784, 0.7343], ["O", 0.154, 0.827, 0.6426], ["O", 0.6351, 0.9892, 0.6834], ["Y", 0.441, 0.5831, 0.7639], ["O", 0.6733, 0.8799, 0.9614], ["O", 0.3625, 0.45, 0.8654], ["O", 0.6112, 0.3914, 0.8456], ["O", 0.8222, 0.7587, 0.8917], ["O", 0.9873, 0.3272, 0.746], ["Y", 0.0798, 0.1897, 0.8853], ["Ga", 0.231, 0.2573, 0.8062], ["O", 0.6712, 0.1797, 0.8495], ["O", 0.2369, 0.8115, 0.803], ["O", 0.5192, 0.6806, 0.9044], ["O", 0.4498, 0.815, 0.7532], ["O", 0.5145, 0.0198, 0.9651], ["Ga", 0.5051, 0.8615, 0.9478], ["O", 0.9723, 0.9757, 0.9606], ["O", 0.151, 0.5099, 0.6843], ["O", 0.6525, 0.6586, 0.8425], ["Ga", 0.5998, 0.4087, 0.807], ["Y", 0.7053, 0.0754, 0.8844], ["O", 0.1491, 0.8151, 0.9587], ["Y", 0.8401, 0.0065, 0.671], ["O", 0.3762, 0.0825, 0.8476], ["Ga", 0.171, 0.6723, 0.6651], ["O", 0.8392, 0.6513, 0.6442], ["Ga", 0.6445, 0.4503, 0.7258], ["O", 0.1691, 0.1628, 0.8428], ["Ga", 0.413, 0.173, 0.7665], ["Ga", 0.4348, 0.7798, 0.8886], ["O", 0.0028, 0.664, 0.6874], ["Ga", 0.8275, 0.4803, 0.663], ["Ga", 0.3828, 0.7935, 0.8216], ["O", 0.0239, 0.199, 0.6875], ["O", 0.1138, 0.008, 0.9039], ["Y", 0.646, 0.6438, 0.6714], ["O", 0.2645, 0.6554, 0.911], ["O", 0.3425, 0.0004, 0.7486], ["O", 0.027, 0.7085, 0.8462], ["O", 0.4115, 0.653, 0.8092], ["O", 0.157, 0.3554, 0.6408], ["O", 0.6508, 0.825, 0.642], ["O", 0.3056, 0.4852, 0.7268], ["Ga", 0.8989, 0.0854, 0.8218], ["O", 0.5007, 0.9965, 0.6394], ["O", 0.3563, 0.699, 0.9617], ["Ga", 0.4548, 0.5514, 0.8347], ["O", 0.2858, 0.2846, 0.9096], ["O", 0.3201, 0.6983, 0.6389], ["O", 0.7677, 0.5709, 0.8014], ["O", 0.9955, 0.4467, 0.8119], ["O", 0.9757, 0.8504, 0.8028], ["O", 0.8686, 0.0623, 0.909], ["Ga", 0.8444, 0.02, 0.9465], ["Ga", 0.4853, 0.8247, 0.6596], ["O", 0.8857, 0.4264, 0.8667], ["O", 0.164, 0.9955, 0.6845], ["Y", 0.791, 0.5614, 0.8682], ["O", 0.8279, 0.1712, 0.6416], ["O", 0.4345, 0.4204, 0.805], ["O", 0.8678, 0.1897, 0.9612], ["O", 0.9874, 0.4967, 0.6422], ["O", 0.6591, 0.4454, 0.6857], ["O", 0.837, 0.3197, 0.6859], ["O", 0.3348, 0.1448, 0.9622], ["O", 0.6626, 0.7312, 0.7732], ["O", 0.3534, 0.1547, 0.6401], ["O", 0.3419, 0.3331, 0.6838], ["Y", 0.9962, 0.6463, 0.7989], ["Ga", 0.7694, 0.7493, 0.8062], ["O", 0.4949, 0.1486, 0.6837], ["Ga", 0.1566, 0.3293, 0.74], ["O", 0.3175, 0.7488, 0.858], ["Ga", 0.5236, 0.1112, 0.8254], ["Ga", 0.9979, 0.8312, 0.6656], ["O", 0.0223, 0.6589, 0.9096], ["O", 0.8402, 0.961, 0.7451], ["Ga", 0.1503, 0.6705, 0.9388], ["O", 0.9165, 0.1833, 0.8548], ["O", 0.4985, 0.4962, 0.9583], ["O", 0.1801, 0.3579, 0.9611]]}, "structure_after_r2scan": {"lattice_angstrom": [[9.567, 5.524, 0.0], [-9.567, 5.524, 0.0], [0.0, 0.0, 46.657]], "sites_fractional": [["Ga", 0.998, 0.4985, 0.6013], ["Ga", 0.1653, 0.8315, 0.6015], ["Ga", 0.9992, 0.997, 0.6023], ["Ga", 0.166, 0.3363, 0.6027], ["Ga", 0.3311, 0.6668, 0.6011], ["Ga", 0.3339, 0.1657, 0.6007], ["Ga", 0.5016, 0.4971, 0.6017], ["Ga", 0.6665, 0.8342, 0.6018], ["Ga", 0.4988, 0.9984, 0.5993], ["Ga", 0.6658, 0.3315, 0.6001], ["Ga", 0.8346, 0.6663, 0.603], ["Ga", 0.8336, 0.1683, 0.6009], ["N", 0.1633, 0.6649, 0.5875], ["N", 0.3304, 0.997, 0.5872], ["N", 0.1657, 0.1668, 0.5889], ["N", 0.3362, 0.5015, 0.5883], ["N", 0.5002, 0.832, 0.587], ["N", 0.4999, 0.3311, 0.5868], ["N", 0.669, 0.6677, 0.5886], ["N", 0.8341, 0.001, 0.5881], ["N", 0.6665, 0.1659, 0.5869], ["N", 0.832, 0.5002, 0.5878], ["N", 0.9993, 0.8312, 0.5879], ["N", 0.9988, 0.3339, 0.5873], ["Ga", 0.1661, 0.6665, 0.5458], ["Ga", 0.3325, 0.9994, 0.5456], ["Ga", 0.1662, 0.1668, 0.5466], ["Ga", 0.3338, 0.5002, 0.5464], ["Ga", 0.5003, 0.8328, 0.5456], ["Ga", 0.5, 0.3332, 0.5455], ["Ga", 0.6673, 0.6669, 0.5465], ["Ga", 0.8335, 0.0001, 0.5462], ["Ga", 0.6671, 0.1668, 0.5454], ["Ga", 0.8335, 0.5007, 0.546], ["Ga", 0.9997, 0.8329, 0.5462], ["Ga", 0.0, 0.3336, 0.5459], ["N", 0.0, 0.5, 0.532], ["N", 0.1667, 0.8333, 0.532], ["N", 0.0, 0.0, 0.532], ["N", 0.1667, 0.3333, 0.532], ["N", 0.3333, 0.6667, 0.532], ["N", 0.3333, 0.1667, 0.532], ["N", 0.5, 0.5, 0.532], ["N", 0.6667, 0.8333, 0.532], ["N", 0.5, 0.0, 0.532], ["N", 0.6667, 0.3333, 0.532], ["N", 0.8333, 0.6667, 0.532], ["N", 0.8333, 0.1667, 0.532], ["Ga", 0.0, 0.5, 0.49], ["Ga", 0.1667, 0.8333, 0.49], ["Ga", 0.0, 0.0, 0.49], ["Ga", 0.1667, 0.3333, 0.49], ["Ga", 0.3333, 0.6667, 0.49], ["Ga", 0.3333, 0.1667, 0.49], ["Ga", 0.5, 0.5, 0.49], ["Ga", 0.6667, 0.8333, 0.49], ["Ga", 0.5, 0.0, 0.49], ["Ga", 0.6667, 0.3333, 0.49], ["Ga", 0.8333, 0.6667, 0.49], ["Ga", 0.8333, 0.1667, 0.49], ["N", 0.1667, 0.6667, 0.4763], ["N", 0.3333, 1.0, 0.4763], ["N", 0.1667, 0.1667, 0.4763], ["N", 0.3333, 0.5, 0.4763], ["N", 0.5, 0.8333, 0.4763], ["N", 0.5, 0.3333, 0.4763], ["N", 0.6667, 0.6667, 0.4763], ["N", 0.8333, 1.0, 0.4763], ["N", 0.6667, 0.1667, 0.4763], ["N", 0.8333, 0.5, 0.4763], ["N", 0.0, 0.8333, 0.4763], ["N", 1.0, 0.3333, 0.4763], ["Ga", 0.1667, 0.6667, 0.4344], ["Ga", 0.3333, 1.0, 0.4344], ["Ga", 0.1667, 0.1667, 0.4344], ["Ga", 0.3333, 0.5, 0.4344], ["Ga", 0.5, 0.8333, 0.4344], ["Ga", 0.5, 0.3333, 0.4344], ["Ga", 0.6667, 0.6667, 0.4344], ["Ga", 0.8333, 1.0, 0.4344], ["Ga", 0.6667, 0.1667, 0.4344], ["Ga", 0.8333, 0.5, 0.4344], ["Ga", 0.0, 0.8333, 0.4344], ["Ga", 1.0, 0.3333, 0.4344], ["N", 0.0, 0.5, 0.4206], ["N", 0.1667, 0.8333, 0.4206], ["N", 0.0, 0.0, 0.4206], ["N", 0.1667, 0.3333, 0.4206], ["N", 0.3333, 0.6667, 0.4206], ["N", 0.3333, 0.1667, 0.4206], ["N", 0.5, 0.5, 0.4206], ["N", 0.6667, 0.8333, 0.4206], ["N", 0.5, 0.0, 0.4206], ["N", 0.6667, 0.3333, 0.4206], ["N", 0.8333, 0.6667, 0.4206], ["N", 0.8333, 0.1667, 0.4206], ["Ga", 0.0, 0.5, 0.3787], ["Ga", 0.1667, 0.8333, 0.3787], ["Ga", 0.0, 0.0, 0.3787], ["Ga", 0.1667, 0.3333, 0.3787], ["Ga", 0.3333, 0.6667, 0.3787], ["Ga", 0.3333, 0.1667, 0.3787], ["Ga", 0.5, 0.5, 0.3787], ["Ga", 0.6667, 0.8333, 0.3787], ["Ga", 0.5, 0.0, 0.3787], ["Ga", 0.6667, 0.3333, 0.3787], ["Ga", 0.8333, 0.6667, 0.3787], ["Ga", 0.8333, 0.1667, 0.3787], ["N", 0.1667, 0.6667, 0.365], ["N", 0.3333, 1.0, 0.365], ["N", 0.1667, 0.1667, 0.365], ["N", 0.3333, 0.5, 0.365], ["N", 0.5, 0.8333, 0.365], ["N", 0.5, 0.3333, 0.365], ["N", 0.6667, 0.6667, 0.365], ["N", 0.8333, 1.0, 0.365], ["N", 0.6667, 0.1667, 0.365], ["N", 0.8333, 0.5, 0.365], ["N", 0.0, 0.8333, 0.365], ["N", 1.0, 0.3333, 0.365], ["H", 0.3333, 1.0, 0.3431], ["H", 0.1667, 0.1667, 0.3431], ["H", 0.3333, 0.5, 0.3431], ["H", 0.5, 0.8333, 0.3431], ["H", 0.6667, 0.6667, 0.3431], ["H", 0.6667, 0.1667, 0.3431], ["H", 0.8333, 0.5, 0.3431], ["H", 0.0, 0.8333, 0.3431], ["H", 1.0, 0.3333, 0.3431], ["Ga", 0.0052, 0.5046, 0.9998], ["Ga", 0.1664, 0.8322, 0.9979], ["Ga", 0.9978, 0.9971, 0.0003], ["Ga", 0.1699, 0.3357, 0.0004], ["Ga", 0.3375, 0.6687, 0.0008], ["Ga", 0.3316, 0.1671, 0.001], ["Ga", 0.5001, 0.5011, 0.9976], ["Ga", 0.6684, 0.8376, 0.0011], ["Ga", 0.5005, 0.0042, 0.0044], ["Ga", 0.6679, 0.3369, 0.0002], ["Ga", 0.8315, 0.6662, 0.9975], ["Ga", 0.8374, 0.1734, 0.002], ["N", 0.1706, 0.6696, 0.0135], ["N", 0.3291, 0.9988, 0.0143], ["N", 0.1646, 0.1656, 0.0134], ["N", 0.3372, 0.5018, 0.0137], ["N", 0.5022, 0.8366, 0.0149], ["N", 0.5002, 0.3356, 0.0135], ["N", 0.6667, 0.6685, 0.0126], ["N", 0.8347, 0.0042, 0.0144], ["N", 0.6704, 0.1729, 0.0145], ["N", 0.8362, 0.5024, 0.0127], ["N", 0.999, 0.8303, 0.0128], ["N", 0.0042, 0.3388, 0.0143], ["Ga", 0.1672, 0.6675, 0.0554], ["Ga", 0.3311, 0.9991, 0.0559], ["Ga", 0.1661, 0.1664, 0.0555], ["Ga", 0.3345, 0.5003, 0.0554], ["Ga", 0.5002, 0.833, 0.0564], ["Ga", 0.5001, 0.3342, 0.0554], ["Ga", 0.6666, 0.6663, 0.0549], ["Ga", 0.8336, 0.0004, 0.056], ["Ga", 0.6679, 0.1684, 0.0563], ["Ga", 0.834, 0.5008, 0.0551], ["Ga", 0.9997, 0.8322, 0.0549], ["Ga", 0.0011, 0.3347, 0.0559], ["N", 0.0, 0.5, 0.0694], ["N", 0.1667, 0.8333, 0.0694], ["N", 0.0, 0.0, 0.0694], ["N", 0.1667, 0.3333, 0.0694], ["N", 0.3333, 0.6667, 0.0694], ["N", 0.3333, 0.1667, 0.0694], ["N", 0.5, 0.5, 0.0694], ["N", 0.6667, 0.8333, 0.0694], ["N", 0.5, 0.0, 0.0694], ["N", 0.6667, 0.3333, 0.0694], ["N", 0.8333, 0.6667, 0.0694], ["N", 0.8333, 0.1667, 0.0694], ["Ga", 0.0, 0.5, 0.1113], ["Ga", 0.1667, 0.8333, 0.1113], ["Ga", 0.0, 0.0, 0.1113], ["Ga", 0.1667, 0.3333, 0.1113], ["Ga", 0.3333, 0.6667, 0.1113], ["Ga", 0.3333, 0.1667, 0.1113], ["Ga", 0.5, 0.5, 0.1113], ["Ga", 0.6667, 0.8333, 0.1113], ["Ga", 0.5, 0.0, 0.1113], ["Ga", 0.6667, 0.3333, 0.1113], ["Ga", 0.8333, 0.6667, 0.1113], ["Ga", 0.8333, 0.1667, 0.1113], ["N", 0.1667, 0.6667, 0.1251], ["N", 0.3333, 1.0, 0.1251], ["N", 0.1667, 0.1667, 0.1251], ["N", 0.3333, 0.5, 0.1251], ["N", 0.5, 0.8333, 0.1251], ["N", 0.5, 0.3333, 0.1251], ["N", 0.6667, 0.6667, 0.1251], ["N", 0.8333, 1.0, 0.1251], ["N", 0.6667, 0.1667, 0.1251], ["N", 0.8333, 0.5, 0.1251], ["N", 0.0, 0.8333, 0.1251], ["N", 1.0, 0.3333, 0.1251], ["Ga", 0.1667, 0.6667, 0.167], ["Ga", 0.3333, 1.0, 0.167], ["Ga", 0.1667, 0.1667, 0.167], ["Ga", 0.3333, 0.5, 0.167], ["Ga", 0.5, 0.8333, 0.167], ["Ga", 0.5, 0.3333, 0.167], ["Ga", 0.6667, 0.6667, 0.167], ["Ga", 0.8333, 1.0, 0.167], ["Ga", 0.6667, 0.1667, 0.167], ["Ga", 0.8333, 0.5, 0.167], ["Ga", 0.0, 0.8333, 0.167], ["Ga", 1.0, 0.3333, 0.167], ["N", 0.0, 0.5, 0.1807], ["N", 0.1667, 0.8333, 0.1807], ["N", 0.0, 0.0, 0.1807], ["N", 0.1667, 0.3333, 0.1807], ["N", 0.3333, 0.6667, 0.1807], ["N", 0.3333, 0.1667, 0.1807], ["N", 0.5, 0.5, 0.1807], ["N", 0.6667, 0.8333, 0.1807], ["N", 0.5, 0.0, 0.1807], ["N", 0.6667, 0.3333, 0.1807], ["N", 0.8333, 0.6667, 0.1807], ["N", 0.8333, 0.1667, 0.1807], ["Ga", 0.0, 0.5, 0.2227], ["Ga", 0.1667, 0.8333, 0.2227], ["Ga", 0.0, 0.0, 0.2227], ["Ga", 0.1667, 0.3333, 0.2227], ["Ga", 0.3333, 0.6667, 0.2227], ["Ga", 0.3333, 0.1667, 0.2227], ["Ga", 0.5, 0.5, 0.2227], ["Ga", 0.6667, 0.8333, 0.2227], ["Ga", 0.5, 0.0, 0.2227], ["Ga", 0.6667, 0.3333, 0.2227], ["Ga", 0.8333, 0.6667, 0.2227], ["Ga", 0.8333, 0.1667, 0.2227], ["N", 0.1667, 0.6667, 0.2364], ["N", 0.3333, 1.0, 0.2364], ["N", 0.1667, 0.1667, 0.2364], ["N", 0.3333, 0.5, 0.2364], ["N", 0.5, 0.8333, 0.2364], ["N", 0.5, 0.3333, 0.2364], ["N", 0.6667, 0.6667, 0.2364], ["N", 0.8333, 1.0, 0.2364], ["N", 0.6667, 0.1667, 0.2364], ["N", 0.8333, 0.5, 0.2364], ["N", 0.0, 0.8333, 0.2364], ["N", 1.0, 0.3333, 0.2364], ["H", 0.3333, 1.0, 0.2582], ["H", 0.1667, 0.1667, 0.2582], ["H", 0.3333, 0.5, 0.2582], ["H", 0.5, 0.8333, 0.2582], ["H", 0.6667, 0.6667, 0.2582], ["H", 0.6667, 0.1667, 0.2582], ["H", 0.8333, 0.5, 0.2582], ["H", 0.0, 0.8333, 0.2582], ["H", 1.0, 0.3333, 0.2582], ["O", 0.8085, 0.6423, 0.958], ["Ga", 0.6599, 0.1612, 0.6595], ["O", 0.9609, 0.7931, 0.7423], ["O", 0.5104, 0.3266, 0.7404], ["O", 0.8389, 0.4855, 0.735], ["O", 0.5244, 0.9249, 0.9123], ["Y", 0.1656, 0.9401, 0.8344], ["Ga", 0.0189, 0.3417, 0.9445], ["Ga", 0.8432, 0.3153, 0.7263], ["O", 0.0292, 0.5033, 0.9597], ["Ga", 0.3205, 0.5065, 0.6848], ["Ga", 0.0211, 0.335, 0.7875], ["Y", 0.3329, 0.4969, 0.9271], ["O", 0.6783, 0.3272, 0.6404], ["O", 0.5707, 0.2462, 0.793], ["Ga", 0.4931, 0.3217, 0.6623], ["Ga", 0.6542, 0.4912, 0.9406], ["Y", 0.458, 0.2923, 0.8724], ["O", 0.6991, 0.1504, 0.7399], ["Y", 0.1027, 0.5881, 0.8716], ["Ga", 0.3033, 0.8353, 0.7634], ["Ga", 0.3262, 0.0079, 0.6632], ["Ga", 0.0005, 0.6652, 0.7261], ["O", 0.9741, 0.965, 0.6411], ["O", 0.1307, 0.6844, 0.7534], ["Y", 0.0694, 0.0137, 0.7616], ["Ga", 0.2781, 0.1442, 0.925], ["O", 0.5299, 0.4832, 0.6399], ["O", 0.8007, 0.9363, 0.8139], ["O", 0.6398, 0.4556, 0.9027], ["O", 0.2315, 0.4209, 0.778], ["O", 0.5338, 0.9751, 0.8076], ["O", 0.645, 0.6264, 0.7237], ["O", 0.835, 0.2094, 0.8004], ["Y", 0.9658, 0.8139, 0.927], ["O", 0.477, 0.6807, 0.6816], ["O", 0.6514, 0.3311, 0.9598], ["Ga", 0.8587, 0.3037, 0.8361], ["O", 0.3389, 0.8587, 0.6839], ["Ga", 0.5082, 0.1618, 0.9465], ["O", 0.0888, 0.3769, 0.9085], ["O", 0.8512, 0.8363, 0.6908], ["O", 0.4414, 0.1485, 0.9107], ["O", 0.1776, 0.1926, 0.7324], ["Ga", 0.6623, 0.7478, 0.8752], ["Ga", 0.0209, 0.3567, 0.6637], ["O", 0.6102, 0.8742, 0.8643], ["Y", 0.5056, 0.0126, 0.717], ["Ga", 0.1838, 0.1813, 0.6919], ["O", 0.0658, 0.19, 0.7979], ["Y", 0.7106, 0.0033, 0.7758], ["O", 0.2765, 0.151, 0.7893], ["Ga", 0.8, 0.8014, 0.7335], ["O", 0.1629, 0.8396, 0.6423], ["O", 0.6413, 0.0005, 0.6834], ["Y", 0.4651, 0.6207, 0.7597], ["O", 0.6684, 0.8752, 0.9615], ["O", 0.334, 0.3835, 0.8408], ["O", 0.6213, 0.4082, 0.8428], ["O", 0.8131, 0.7581, 0.8926], ["O", 0.001, 0.3425, 0.7471], ["Y", 0.0714, 0.1789, 0.888], ["Ga", 0.2715, 0.3076, 0.8029], ["O", 0.6719, 0.1888, 0.8504], ["O", 0.2501, 0.8182, 0.8024], ["O", 0.4878, 0.6398, 0.894], ["O", 0.4654, 0.8353, 0.7521], ["O", 0.5078, 0.0148, 0.9648], ["Ga", 0.5005, 0.8581, 0.948], ["O", 0.9611, 0.9675, 0.9616], ["O", 0.1595, 0.5229, 0.6838], ["O", 0.6615, 0.6655, 0.84], ["Ga", 0.6273, 0.4282, 0.8036], ["Y", 0.7074, 0.0749, 0.8826], ["O", 0.1453, 0.8089, 0.9585], ["Y", 0.8472, 0.019, 0.6702], ["O", 0.3827, 0.099, 0.8456], ["Ga", 0.1811, 0.6879, 0.6656], ["O", 0.8463, 0.6604, 0.6437], ["Ga", 0.662, 0.4658, 0.7245], ["O", 0.088, 0.0733, 0.8496], ["Ga", 0.4259, 0.1873, 0.7654], ["Ga", 0.4314, 0.7747, 0.8871], ["O", 0.017, 0.6821, 0.6867], ["Ga", 0.8325, 0.4881, 0.6618], ["Ga", 0.3985, 0.8063, 0.8209], ["O", 0.0299, 0.2094, 0.6868], ["O", 0.1154, 0.0189, 0.9098], ["Y", 0.6557, 0.6561, 0.6708], ["O", 0.2617, 0.6581, 0.9108], ["O", 0.3433, 0.0092, 0.7491], ["O", 0.0288, 0.7093, 0.8459], ["O", 0.427, 0.669, 0.8076], ["O", 0.1604, 0.365, 0.6403], ["O", 0.657, 0.8358, 0.6416], ["O", 0.3215, 0.5036, 0.7248], ["Ga", 0.9532, 0.0845, 0.8279], ["O", 0.5057, 0.0046, 0.6389], ["O", 0.3658, 0.6875, 0.9616], ["Ga", 0.4765, 0.5568, 0.827], ["O", 0.3014, 0.3017, 0.905], ["O", 0.3264, 0.7079, 0.6391], ["O", 0.7932, 0.5906, 0.7991], ["O", 0.0212, 0.4628, 0.8145], ["O", 0.0, 0.8616, 0.8005], ["O", 0.864, 0.0625, 0.9101], ["Ga", 0.838, 0.0165, 0.9471], ["Ga", 0.4922, 0.8365, 0.66], ["O", 0.8889, 0.4294, 0.8658], ["O", 0.1716, 0.0094, 0.6841], ["Y", 0.8019, 0.5689, 0.8673], ["O", 0.8297, 0.1777, 0.641], ["O", 0.4853, 0.4636, 0.7932], ["O", 0.8636, 0.1874, 0.9617], ["O", 0.9914, 0.5039, 0.6417], ["O", 0.672, 0.4615, 0.6846], ["O", 0.8489, 0.3339, 0.6858], ["O", 0.3439, 0.1562, 0.9618], ["O", 0.6862, 0.7605, 0.7719], ["O", 0.3603, 0.1643, 0.6397], ["O", 0.3478, 0.3449, 0.6822], ["Y", 0.0149, 0.65, 0.7971], ["Ga", 0.7948, 0.7693, 0.8033], ["O", 0.5036, 0.1612, 0.6827], ["Ga", 0.1728, 0.3533, 0.7396], ["O", 0.319, 0.7592, 0.8567], ["Ga", 0.5333, 0.1256, 0.8239], ["Ga", 0.0069, 0.8435, 0.6657], ["O", 0.016, 0.6606, 0.9075], ["O", 0.8679, 0.9863, 0.7459], ["Ga", 0.1353, 0.6647, 0.9364], ["O", 0.918, 0.1862, 0.856], ["O", 0.5011, 0.4954, 0.9577], ["O", 0.1748, 0.3464, 0.9613]]}, "definitions": "The barrier for holes is the channel's valence edge less the insulator's, and that for electrons is the insulator's conduction edge less the channel's. By our own rule, the glass's valence edge passes over one filled level for every 20 anions, which in oxides usually puts it 0.2 to 0.7 eV under the highest, and with nitrogen can put it further. Its conduction edge passes over up to as many empty levels that are spread over fewer than ten atoms.", "run_times": ["r²SCAN and HSE06 on the channel's crystal (4 atoms): 11 s on 16 vCPUs (Intel Xeon).", "melt, quench and vibrations of the glass with PET-MAD, 6 runs (115 atoms): 2,493 to 2,581 s each on 4 vCPUs (AMD EPYC).", "r²SCAN relaxation of the glass in the DFT code, 6 runs (115 atoms): 159 to 598 s each on 16 vCPUs (AMD EPYC, Intel Xeon).", "levels of the glass in the DFT code, once with HSE06 and twice with dielectric-dependent PBE0, 6 runs (115 atoms): 374 to 650 s each on 16 vCPUs (AMD EPYC).", "melt and quench of the insulator on the channel with PET-MAD, 10 runs (302 atoms): 751 to 1,780 s each on 16 vCPUs (AMD EPYC, Intel Xeon).", "r²SCAN relaxation of the stack in the DFT code, 10 runs (392 atoms): 358 to 1,134 s each on 16 vCPUs (AMD EPYC, Intel Xeon)."]}